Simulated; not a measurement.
{"series": "Core levels after a step on several surfaces: Cu(acac)₂ binds at X–H and loses acac as Hacac", "what_changes": "the surface", "about": "These values are gathered from the members' own records, and the series may have further members that aren't given here. A pair of members is compared in the methods that have both. The methods disagree on it if two put it in opposite orders, each by more than any stated margin, and it's otherwise too close to tell if one is within that margin. Signs are counted likewise. A percentage is null where the mean size is within the margin. Agreement between methods doesn't show that they're right.", "quantities": [{"quantity": "Cu 2p3/2 binding energy from the clean face's vacuum level, in eV", "methods_and_checks": ["Plane-wave PAW DFT in VASP 6.6.1, as the difference of total energies with and without a core hole, corrected on a surface for the hole's periodic images. Each functional takes the same structure, which r²SCAN+rVV10 in our DFT code relaxed, mostly from a learned potential's proposal. Each element's binding energies are tied to one measured line, so the functionals' agreement on their size shows little, and it's their changes between members that test them. The runs have a frozen core, and on our test molecules r²SCAN's 2p shifts of Al, Si, P and S were on average 6 to 7% larger than all-electron PySCF's, by up to 0.6 eV, and some metals' were off by as large a share or more. A small shift whose initial- and final-state parts nearly cancel can be off by a larger one. A member with unlike atoms of an element gives the sort that its note names. Unless the quantity names an element, that atom can be of another element from one member to the next, as the one that binds comes first. Outside metals each face has its own zero, its vacuum level, so a change of binding energy between faces includes that of their potentials, and spectra wouldn't show it as it stands. Members can differ in their site and coverage, and their own records have the known errors."], "members": [{"member": "Si(100)-(2×1), with one H on each dimer atom", "note": "2p3/2 of Cu in C5H7CuO2, bonded to 2 O, and to 2 Si of the surface; its sort is unchecked against measurements", "r²SCAN": 937.45, "HSE06": 937.4, "PBEsol": 937.43}, {"member": "α-cristobalite SiO₂(101) with 4.9 single silanols per nm²", "note": "2p3/2 of Cu in C5H7CuO2, bonded to 2 O, and to O of the surface; its own record has a doubt; its sort is unchecked against measurements. Its energy was slow to settle, probably as electrons drifted into a level that the hole pulls down, so every functional's value may include some or all of that transfer.", "HSE06": 940.05, "PBEsol": 939.1}]}, {"quantity": "O 1s binding energy from the clean face's vacuum level, in eV", "methods_and_checks": ["Plane-wave PAW DFT in VASP 6.6.1, as the difference of total energies with and without a core hole, corrected on a surface for the hole's periodic images. Each functional takes the same structure, which r²SCAN+rVV10 in our DFT code relaxed, mostly from a learned potential's proposal. Each element's binding energies are tied to one measured line, so the functionals' agreement on their size shows little, and it's their changes between members that test them. The runs have a frozen core, and on our test molecules r²SCAN's 2p shifts of Al, Si, P and S were on average 6 to 7% larger than all-electron PySCF's, by up to 0.6 eV, and some metals' were off by as large a share or more. A small shift whose initial- and final-state parts nearly cancel can be off by a larger one. A member with unlike atoms of an element gives the sort that its note names. Unless the quantity names an element, that atom can be of another element from one member to the next, as the one that binds comes first. Outside metals each face has its own zero, its vacuum level, so a change of binding energy between faces includes that of their potentials, and spectra wouldn't show it as it stands. Members can differ in their site and coverage, and their own records have the known errors."], "members": [{"member": "Si(100)-(2×1), with one H on each dimer atom", "note": "1s of O in C5H7CuO2, bonded to C and Cu; its sort is unchecked against measurements", "r²SCAN": 535.77, "HSE06": 535.61, "PBEsol": 535.87}, {"member": "α-cristobalite SiO₂(101) with 4.9 single silanols per nm²", "note": "1s of O in C5H7CuO2, bonded to C and Cu; its sort is unchecked against measurements", "r²SCAN": 537.93, "HSE06": 537.93, "PBEsol": 537.96}], "agreement": {"margin": 0.1, "all methods": {"on_each_member's_sign": {"agree": 2, "disagree": 0}, "on_each_pair's_order": {"agree": 1, "disagree": 0}}, "HSE06 against r²SCAN": {"on_each_member's_sign": {"agree": 2, "disagree": 0}, "on_each_pair's_order": {"agree": 1, "disagree": 0}, "mean_difference": -0.08, "mean_absolute_difference_as_percent_of_the_mean_size": 0.0, "mean_absolute_difference_in_changes_between_members_as_percent_of_their_mean_size": 7.4}, "PBEsol against r²SCAN": {"on_each_member's_sign": {"agree": 2, "disagree": 0}, "on_each_pair's_order": {"agree": 1, "disagree": 0}, "mean_difference": 0.065, "mean_absolute_difference_as_percent_of_the_mean_size": 0.0, "mean_absolute_difference_in_changes_between_members_as_percent_of_their_mean_size": 3.2}}}, {"quantity": "C 1s binding energy from the clean face's vacuum level, in eV", "methods_and_checks": ["Plane-wave PAW DFT in VASP 6.6.1, as the difference of total energies with and without a core hole, corrected on a surface for the hole's periodic images. Each functional takes the same structure, which r²SCAN+rVV10 in our DFT code relaxed, mostly from a learned potential's proposal. Each element's binding energies are tied to one measured line, so the functionals' agreement on their size shows little, and it's their changes between members that test them. The runs have a frozen core, and on our test molecules r²SCAN's 2p shifts of Al, Si, P and S were on average 6 to 7% larger than all-electron PySCF's, by up to 0.6 eV, and some metals' were off by as large a share or more. A small shift whose initial- and final-state parts nearly cancel can be off by a larger one. A member with unlike atoms of an element gives the sort that its note names. Unless the quantity names an element, that atom can be of another element from one member to the next, as the one that binds comes first. Outside metals each face has its own zero, its vacuum level, so a change of binding energy between faces includes that of their potentials, and spectra wouldn't show it as it stands. Members can differ in their site and coverage, and their own records have the known errors."], "members": [{"member": "Si(100)-(2×1), with one H on each dimer atom", "note": "1s of C in C5H7CuO2, bonded to O and 2 C; its own record has a doubt; its sort is unchecked against measurements. Its energy was slow to settle, probably as electrons drifted into a level that the hole pulls down, so every functional's value may include some or all of that transfer. Its values, but for PBEsol's, are from a second start, which stops sooner, with less transfer of electrons, and where a transfer is real the first may be the better.", "HSE06": 291.26, "PBEsol": 291.09}, {"member": "α-cristobalite SiO₂(101) with 4.9 single silanols per nm²", "note": "1s of C in C5H7CuO2, bonded to O and 2 C; its sort is unchecked against measurements", "r²SCAN": 292.92, "HSE06": 293.16, "PBEsol": 292.82}]}, {"quantity": "shift from the substrate's own line, of a surface atom that the species has changed, in eV", "methods_and_checks": ["Plane-wave PAW DFT in VASP 6.6.1, as the difference of total energies with and without a core hole, corrected on a surface for the hole's periodic images. Each functional takes the same structure, which r²SCAN+rVV10 in our DFT code relaxed, mostly from a learned potential's proposal. Each element's binding energies are tied to one measured line, so the functionals' agreement on their size shows little, and it's their changes between members that test them. The runs have a frozen core, and on our test molecules r²SCAN's 2p shifts of Al, Si, P and S were on average 6 to 7% larger than all-electron PySCF's, by up to 0.6 eV, and some metals' were off by as large a share or more. A small shift whose initial- and final-state parts nearly cancel can be off by a larger one. A member with unlike atoms of an element gives the sort that its note names. Unless the quantity names an element, that atom can be of another element from one member to the next, as the one that binds comes first. Outside metals each face has its own zero, its vacuum level, so a change of binding energy between faces includes that of their potentials, and spectra wouldn't show it as it stands. Members can differ in their site and coverage, and their own records have the known errors."], "members": [{"member": "Si(100)-(2×1), with one H on each dimer atom", "note": "2p3/2 of surface Si bonded to 3 Si, and to Cu of the species; its sort is unchecked against measurements", "r²SCAN": -0.14, "HSE06": -0.08, "PBEsol": -0.12}, {"member": "α-cristobalite SiO₂(101) with 4.9 single silanols per nm²", "note": "1s of surface O bonded to Si, and to Cu of the species; its sort is unchecked against measurements", "r²SCAN": -1.9, "HSE06": -1.82, "PBEsol": -1.82}], "agreement": {"margin": 0.1, "all methods": {"on_each_member's_sign": {"agree": 1, "disagree": 0, "too_close_to_tell": 1}, "on_each_pair's_order": {"agree": 1, "disagree": 0}}, "HSE06 against r²SCAN": {"on_each_member's_sign": {"agree": 1, "disagree": 0, "too_close_to_tell": 1}, "on_each_pair's_order": {"agree": 1, "disagree": 0}, "mean_difference": 0.07, "mean_absolute_difference_as_percent_of_the_mean_size": 6.9, "mean_absolute_difference_in_changes_between_members_as_percent_of_their_mean_size": 1.1}, "PBEsol against r²SCAN": {"on_each_member's_sign": {"agree": 2, "disagree": 0}, "on_each_pair's_order": {"agree": 1, "disagree": 0}, "mean_difference": 0.05, "mean_absolute_difference_as_percent_of_the_mean_size": 4.9, "mean_absolute_difference_in_changes_between_members_as_percent_of_their_mean_size": 3.4}}}]}